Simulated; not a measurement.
{"formula": "La2Rh3PdSn4", "space_group": "P-4m2", "property": "electric field gradients and quadrupole couplings", "method": {"name": "r²SCAN", "program": "our DFT code", "known_error": "In our tests on 74 crystals, 83 quadrupole couplings of various elements lay typically 10% from the measured ones, and within 25% four times in five, though small ones can be far off."}, "notes": ["The gradients are for atoms at rest. Vzz is the tensor's principal value of largest size. A coupling is the size of eQVzz/h, for the isotope's tabulated quadrupole moment Q (Stone, IAEA, INDC(NDS)-0833, 2021). A site's number counts its element's sites in the structure's order.", "Spin–orbit coupling is left out, which can move the gradients at and beside Sn. In our tests it moved some heavy elements' by next to nothing, and Bi's in Bi₂Se₃ by over half.", "The gradient at Pd is what is left of large parts that cancel. In our repeats of gradients over 0.3 × 10²¹ V/m² that passed our other checks, our DFT code's and VASP's sizes differed by over a quarter at 3 of 36 sites of Pd and 12 of 55 of Pt."], "caution": "Some of these results are doubtful; see the notes after them.", "structure": {"cell": {"a": 4.59, "c": 10.497}, "sites": [["La", "2g", 0, 0.5, 0.2484], ["Rh", "1a", 0, 0, 0], ["Rh", "2g", 0, 0.5, 0.6279], ["Pd", "1b", 0.5, 0.5, 0], ["Sn", "1c", 0.5, 0.5, 0.5], ["Sn", "1d", 0, 0, 0.5], ["Sn", "2g", 0, 0.5, 0.8732]], "relaxed_in": "r²SCAN", "starting_structure": "a calculated one from the Alexandria database"}, "values": {"sites": {"La": {"Vzz_1e21_V_per_m2": 4.39, "asymmetry": 0.36, "Vzz_axis": "along c", "isotope": "139La", "quadrupole_coupling_size_MHz": 21.8, "highest_NQR_line_MHz": 4.62}, "Rh1": {"Vzz_1e21_V_per_m2": null}, "Rh2": {"Vzz_1e21_V_per_m2": -1.0, "asymmetry": 0.58}, "Pd": {"Vzz_1e21_V_per_m2": 5.48, "asymmetry": 0.0, "isotope": "105Pd", "quadrupole_coupling_size_MHz": 87.5, "highest_NQR_line_MHz": 26.3}, "Sn1": {"Vzz_1e21_V_per_m2": -8.57, "asymmetry": 0.0}, "Sn2": {"Vzz_1e21_V_per_m2": -9.02, "asymmetry": 0.0}, "Sn3": {"Vzz_1e21_V_per_m2": 5.25, "asymmetry": 0.82}}}, "ground_state": {"method": "r²SCAN", "program": "our DFT code", "energy_above_hull_meV_per_atom": 14, "magnetic_order": "none"}, "notes_on_the_results": {"notes": ["In 10²¹ V/m², Vzz comes out as +0.03 (asymmetry 0.00) at Rh1. That isn't given as a value, since it changes much with the k-points.", "At Rh2, Pd, Sn1, Sn2 and Sn3, a coarser mesh of k-points may change the gradient by up to a quarter, or by 0.04 × 10²¹ V/m² where it is small.", "Where the asymmetry is near 1, Vzz's sign and axis say little."]}, "run_times": {"this_property": ["Our DFT code, r²SCAN single point with electric field gradients (10 atoms, 1,800 k-points): 31 s on 16 vCPUs (AMD EPYC).", "Our DFT code, r²SCAN single point with electric field gradients (10 atoms, 800 k-points): 61 s on 4 vCPUs (AMD EPYC).", "Together these used 12 vCPU-minutes."]}}